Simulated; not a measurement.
{"formula": "MgGeWO6", "space_group": "P-31c", "property": "band gap", "method": {"name": "HSE06, without phonons or spin–orbit coupling, but for the values that name the coupling", "program": "dft", "known_error": "In our tests on 25 oxides of early transition metals to which it gave 2 to 4 eV, HSE06 missed the measured gap, mostly an edge of absorption, by 0.4 eV on average, and was usually too wide."}, "notes": ["HSE06's band edges were sought on its k-mesh, at points where the ground state's bands lie at or near their edges, and where its own levels pointed to a narrower gap. So a place that symmetry doesn't fix is usually taken from those bands, and is only rough.", "The change that spin–orbit coupling makes to the gap is from HSE06 made self-consistent with it.", "Coordinates of k are in the reciprocal axes of the conventional cell."], "structure": {"cell": {"a": 4.969, "c": 9.044}, "sites": [["Mg", "2b", 0, 0, 0], ["Ge", "2c", "1/3", "2/3", 0.25], ["W", "2d", "2/3", "1/3", 0.25], ["O", "12i", 0.0044, 0.3596, 0.1355]], "relaxed_in": "r²SCAN", "starting_structure": "a calculated one from the Alexandria database"}, "values": {"band_gap_eV": 3.92, "gap_type": "indirect", "valence_top_at": "near k = (0.2, 0, 0)", "conduction_bottom_at": "Γ", "least_direct_gap_eV": 3.97, "least_direct_gap_at": "Γ", "band_gap_with_spin_orbit_eV": 3.9, "least_direct_gap_with_spin_orbit_eV": 3.95}, "ground_state": {"method": "r²SCAN", "program": "dft", "energy_above_hull_meV_per_atom": 127, "band_gap_eV": 2.89, "band_gap_with_spin_orbit_eV": 2.87, "magnetic_order": "none"}, "notes_on_the_results": {"notes": ["At their nearest, the two edges' k-points lie 0.29 Å⁻¹ apart."]}, "run_times": {"this_property": ["HSE06 single point with band energies, 2 runs (18 atoms): 15 s (32 k-points, bands at 1 k-point) and 27 s (75 k-points, bands at 5 k-points) on 16 vCPUs (AMD EPYC).", "HSE06+SOC single point with band energies (18 atoms, 32 k-points, bands at 1 k-point): 96 s on 16 vCPUs (AMD EPYC).", "Together these used 37 vCPU-minutes."]}}